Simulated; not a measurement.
{"formula": "InNbO4", "space_group": "P2/c", "property": "dielectric response", "method": {"name": "r²SCAN perturbation theory, at 0 K", "program": "dft", "known_error": "In our tests against measurements, in r²SCAN, electronic permittivities under 5, in transition metals' compounds, were typically 10% off (4 crystals), and static ones under 20 were 4% off (85, mostly measured at room temperature)."}, "notes": ["The indices and the reflectance, at normal incidence, hold well below the gap and above the vibrations, and the polarisability is by Clausius and Mossotti's relation. A single permittivity is a mean over directions, and the single index and the reflectance follow from the mean electronic permittivity. The principal indices are listed lowest first, and the birefringence is their spread.", "Tensors have x along a and y in the plane of a and b, and a Born tensor is that of the atom at its site's listed position, with a row for each direction of the field. An element's sites are numbered in the structure's order.", "The listed frequencies are harmonic, at Γ and transverse, with each degenerate set given once. Stability away from Γ wasn't calculated.", "The remaining notes are on the crystal's structure and ground state.", "In a wide-gap oxide of Ti, V, Nb, Ta, Mo or W, the gap in r²SCAN is typically 0 to 15% below the measured edge of absorption, by our tests."], "structure": {"cell": {"a": 4.859, "b": 5.797, "c": 5.153, "beta": 91.02}, "sites": [["In", "2e", 0, 0.1812, 0.25], ["Nb", "2f", 0.5, 0.6783, 0.25], ["O", "4g", 0.2404, 0.1188, 0.5985], ["O", "4g", 0.2851, 0.3974, 0.0615]], "relaxed_in": "r²SCAN", "starting_structure": "a measured one from the Crystallography Open Database"}, "values": {"static_permittivity": 19.7, "electronic_permittivity": 4.84, "ionic_permittivity": 14.8, "refractive_index": 2.2, "principal_refractive_indices": [2.149, 2.194, 2.255], "birefringence": 0.106, "reflectance_below_the_gap": 0.141, "electronic_polarisability_Å3_per_formula_unit": 9.72, "static_permittivity_tensor": [[19.5, 0, 3.5], [0, 16.1, 0], [3.5, 0, 23.5]], "electronic_permittivity_tensor": [[4.83, 0, 0.08], [0, 4.62, 0], [0.08, 0, 5.06]], "born_charges_e": [{"site": "In", "mean": 3.98, "tensor": [[4.49, 0, 0], [0, 3.74, 0], [-0.01, 0, 3.71]]}, {"site": "Nb", "mean": 6.15, "tensor": [[5.54, 0, 0.28], [0, 5.87, 0], [0.32, 0, 7.05]]}, {"site": "O1", "mean": -2.51, "tensor": [[-2.75, -1.24, -0.9], [-1.36, -2.61, -0.6], [-1.0, -0.51, -2.15]]}, {"site": "O2", "mean": -2.56, "tensor": [[-2.26, -0.46, 0.76], [-0.47, -2.19, -0.59], [0.85, -0.75, -3.23]]}], "infrared_active_frequencies_cm-1": [150, 193, 200, 225, 269, 296, 325, 338, 435, 464, 493, 507, 582, 607, 756], "permittivity_that_each_adds": [2.66, 0.9, 1.24, 1.43, 2.23, 1.08, 0.4, 0.78, 0.67, 0.52, 1.09, 0.63, 0.08, 1.08, 0.06], "other_optical_frequencies_cm-1": [119, 121, 151, 182, 196, 240, 277, 292, 332, 349, 398, 407, 461, 496, 629, 647, 672, 807], "highest_polar_longitudinal_frequency_cm-1": 823}, "measured": ["The measured highest Raman-active phonon that isn't an LO mode is 817 cm⁻¹, at room temperature, by Raman spectroscopy, on a polycrystal (Garg et al., Inorganic Chemistry, 2017).", "A measured frequency includes anharmonicity, which a harmonic one leaves out, and a mode that the measurement doesn't see can lie higher."], "ground_state": {"method": "r²SCAN", "program": "dft", "energy_above_hull_meV_per_atom": 0, "magnetic_order": "none"}, "notes_on_the_results": {"notes": ["Of the 14.8 that the ions add to the mean permittivity, 2.66 comes from the vibration at 150 cm⁻¹ (kinetic energy 62% O and 32% In), 2.23 from that at 269 cm⁻¹ (57% O, 29% Nb and 14% In) and 1.43 from that at 225 cm⁻¹ (71% O and 25% Nb). The polar vibrations' mean frequency, weighted by what each adds and taken over inverse squares, is 234 cm⁻¹.", "The lowest optical vibration's kinetic energy is 58% In and 35% Nb, and the highest one's 97% O.", "The structure's symmetry forbids piezoelectricity."]}, "run_times": {"this_property": ["r²SCAN DFPT Γ-point phonons, permittivity and Born charges with their ground state (12 atoms, 72 k-points, 288-point k-mesh for the field's response in a reduced basis): 4.5 min on 16 vCPUs (AMD EPYC)."]}}